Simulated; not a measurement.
{"formula": "Ba2PaVO6", "space_group": "Fm-3m", "property": "refractive index and optical absorption", "method": {"name": "r²SCAN by independent particles, moved to HSE06's gap, without excitons, local fields, phonons or spin–orbit coupling", "program": "dft", "known_error": "We have no test on magnets, and in our tests on 54 other crystals with direct gaps over 1.2 eV, it missed the refractive index measured below the gap by 3% on average."}, "notes": ["The onsets share the error of HSE06's gap. In our tests on seven magnetic oxides of Ti or V, HSE06's gap was 0.9 to 2.2 eV wider than the measured one.", "The remaining notes are on the crystal's structure and ground state.", "Few compounds of Pa have been made, so a missing competing phase is likelier than usual.", "r²SCAN can choose the wrong magnetic order, or give one to a crystal that really has none."], "caution": "Some of these results are doubtful; see the notes after them.", "values": {"refractive_index_at_long_wavelengths": 2.07, "electronic_permittivity": 4.29, "refractive_index_at_589_nm": 2.12, "abbe_number": null, "onset_of_direct_absorption_at_1_per_μm_eV": 3.57, "onset_above_band_gap_eV": 0.96, "onset_of_direct_absorption_at_10_per_μm_eV": 4.24, "direct_absorption_at_589_nm_per_μm": 0, "efficiency_of_an_ideal_solar_cell_0.5_μm_thick_by_direct_absorption_percent": 0.7}, "structure": {"cell": {"a": 8.406}, "sites": [["Ba", "8c", 0.25, 0.25, 0.25], ["Pa", "4a", 0, 0, 0], ["V", "4b", 0.5, 0.5, 0.5], ["O", "24e", 0.2584, 0, 0]], "relaxed_in": "r²SCAN", "starting_structure": "a calculated one from the Alexandria database"}, "ground_state": {"method": "r²SCAN", "program": "dft", "energy_above_hull_meV_per_atom": 0, "magnetic_order": "antiferromagnetic"}, "notes_on_the_results": {"notes": ["Every transition is moved up by 1.99 eV, which makes the least direct gap 2.62 eV, as in HSE06. That is also its band gap.", "The transition across r²SCAN's least direct gap is forbidden or nearly so: its Kane energy 2|p|²/m is under 0.01 eV. No transition at that point up to 3.0 eV higher has a mean Kane energy of 1 eV.", "Direct absorption that is under 1 per μm, but can still matter in a thick piece, begins at the least direct gap of 2.62 eV.", "The polarisations' onsets lie close together: their spread, from where one reaches 1 per μm to where all do, is 0.08 eV.", "Up to 10 eV, the mean ε₂, smoothed by 0.1 eV, has peaks of 3.1 at 4.4 eV, 0.75 at 5.5 eV and 5.2 at 7.4 eV.", "The mean index rises by 0.0395 from 656 to 486 nm, for an Abbe number of 28.4, which doesn't count, since the crystal absorbs at or near those wavelengths.", "Sunlight (AM1.5G) offers 4.8 mA/cm² above the band gap of 2.62 eV, of which a film 500 nm thick on a mirror, with no reflection at its front, absorbs 0.3. With only the radiative loss of a perfect absorber with that gap, a film's efficiency would be 0.7%. That is as uncertain as the absorption near the edge.", "The shift exceeds the gap that it corrects, so the strength of the absorption near the edge is uncertain. Where that absorption is strong, the index is uncertain too, even at long wavelengths. In a magnet one shift for all transitions is crude, and those within an ion's own shell, which colour many such crystals, are missing. Its magnetic order, with its orbitals, has less symmetry than the given structure, and so adds to any difference between polarisations. Domains, or warmth, would average that part out. If p, d or f levels of Pa form a band edge, spin–orbit coupling mixes them, which can brighten a weak or forbidden transition, though not one that parity forbids. r²SCAN misplaces the f levels of Pa, so the transitions from or to them are unreliable.", "The order of its spins splits polarisations that the given structure makes alike, so the spread of the onsets is unsure, and the birefringence may owe something to that order.", "The remaining notes are on the crystal's structure and ground state.", "In its magnetic order, a distortion strains the crystal by up to 0.9% and shifts atoms by up to 0.04 Å, which is averaged out in the structure that is given.", "Without a U, the gap in r²SCAN of a compound with moments on an open d shell can be several times too narrow."]}, "run_times": {"this_property": ["HSE06 single point with band energies (20 atoms, 32 k-points, bands at 1 k-point, spin-polarised): 5.8 min on 16 vCPUs (Intel Xeon).", "r²SCAN single point with independent-particle optics, 2 runs (20 atoms, 150 k-points, spin-polarised): 34 s (1 k-point for the optics, 81 empty bands) and 19 min (117 empty bands, k·p interpolation between the k-points) on 16 vCPUs (Intel Xeon).", "Together these used 6.7 vCPU-hours."]}}